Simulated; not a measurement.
{"formula": "NiSi", "space_group": "Pnma", "property": "relaxed structure and ground state", "method": {"name": "PBE+D3", "program": "dft", "in_general": "The crystal is relaxed with density functional theory in a plane-wave PAW code, using PBE+D3, with spin. That is PBE, a GGA functional, with the D3(BJ) correction for dispersion forces. DFT starts from a learned potential's guess (PET-MAD or PET-OMat) where that lies near the starting structure, and from the starting structure too where the guess goes far. A few collinear magnetic orders are tried wherever a moment survives, and the relaxation keeps the starting symmetry unless such an order lowers it. All this is at 0 K, for perfectly ordered crystals, without zero-point energy, spin–orbit coupling or a Hubbard U."}, "values": {"volume_Å3_per_atom": 11.8, "density_g_per_cm3": 6.11, "formation_energy_eV_per_atom": -0.582, "band_gap_eV": 0.0, "magnetic_order": "none"}, "structure": {"cell": {"a": 5.104, "b": 3.349, "c": 5.522}, "sites": [["Ni", "4c", 0.0097, 0.25, 0.1867], ["Si", "4c", 0.1774, 0.25, 0.5858]], "relaxed_in": "PBE+D3", "starting_structure": "a measured one from the Crystallography Open Database", "before_relaxation": {"space_group": "Pnma", "cell": {"a": 5.173, "b": 3.338, "c": 5.605}, "sites": [["Ni", "4c", 0.0078, 0.25, 0.1875], ["Si", "4c", 0.1787, 0.25, 0.5825]]}}, "measured": ["Measured at an unlisted temperature: a = 5.173 Å, b = 3.338 Å and c = 5.605 Å (Lord et al., Journal of Applied Crystallography, 2015; COD 2300558). The relaxed volume is 2.5% smaller. In the measured cell, the relaxed fractional coordinates put every atom within 0.02 Å of its measured place."], "notes_on_the_results": {"notes": ["Relaxed NiSi: space group Pnma, 8 atoms in the primitive cell, 11.80 Å³ per atom, 6.11 g/cm³", "Neighbours: Ni has 6 Si at 2.27 to 2.38 Å and 4 Ni (2 at 2.65 and 2 at 2.66 Å). Si has 6 Ni at 2.27 to 2.38 Å and 2 Si at 2.64 Å.", "Formation energy: −0.582 eV per atom, from ferromagnetic fcc Ni (space group Fm-3m) and Si (space group Fd-3m).", "Magnetism: no moments. No lower state came from starting with parallel spins.", "Band gap (PBE+D3): none, so it is a metal. Its electrons could fill whole bands, but these overlap the next by at least 1.81 eV. The density of states at the Fermi level, averaged over about 0.1 eV, is 0.26 per eV per atom."]}, "run_times": {"this_calculation": ["PBE+D3 single point, 5 runs (8 atoms): from 7 s to 31 s (both of those: 350 k-points, spin-polarised, light settings) on 4 vCPUs, summing to 73 s.", "PBE+D3 relaxation (8 atoms, 400 k-points, 10 steps): 76 s on 4 vCPUs (Intel Xeon).", "PBE+D3 single point with band energies (8 atoms, 480 k-points, bands at 390 k-points): 27 s on 4 vCPUs (Intel Xeon).", "s-dftd3, D3 dispersion energies at several volumes (8 atoms): 1 s on 4 vCPUs (AMD EPYC).", "Together these used 12 vCPU-minutes."]}}